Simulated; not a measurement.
{"formula": "GdRhI", "space_group": "P-3m1", "property": "magnetic ground state among collinear orders", "method": {"name": "r²SCAN+rVV10", "program": "dft", "known_error": "On compounds whose moments are Gd's in our tests, it told rightly whether a magnet has a net moment or is an antiferromagnet in 74 of 88, and gave a net moment to 14 of the 68 antiferromagnets. Its competing phases and elements may have used any of our builds. Put on one zero, their energies agreed within 0.13 meV per atom in nine of ten, but about one magnetic run in fifty ended in another state."}, "notes": ["The moments are spins alone, and a site's is that within a sphere whose radius is about 0.4 of its atom's shortest bond.", "The values with spin–orbit coupling rest on a further run, with no atom moved and the spins started along c. All the others leave it out.", "Without a U, r²SCAN+rVV10 can turn an insulating oxide or halide with moments into a metal."], "caution": "Some of these results are doubtful; see the notes after them.", "structure": {"cell": {"a": 4.27, "c": 11.072}, "sites": [["Gd", "2c", 0, 0, 0.1611], ["Rh", "2d", "1/3", "2/3", 0.0036], ["I", "2d", "1/3", "2/3", 0.6534]], "relaxed_in": "r²SCAN+rVV10", "starting_structure": "a calculated one from the Alexandria database"}, "values": {"magnetic_order": "antiferromagnetic", "kind_of_order_is_decided_in_this_method": false, "net_moment_μB_per_formula_unit": 0.0, "site_moments_μB": {"Gd": [7.05, -7.05]}, "with_spin_orbit": {"sizes_of_spin_moments_μB": {"Gd": 7.03}}, "without_it_on_the_same_k_points": {"sizes_of_spin_moments_μB": {"Gd": 7.05}}, "list_of_orders": [{"order": "the ground state's order (spins opposed in all of the Gd–Gd pairs at 3.57 Å, 2/3 at 4.27 Å and all at 7.51 Å)", "energy_meV_per_magnetic_atom": -2.8}, {"order": "spins opposed in all of the Gd–Gd pairs at 3.57 Å, 2/3 at 4.27 Å and none at 7.51 Å", "energy_meV_per_magnetic_atom": -2.8}, {"order": "parallel spins", "energy_meV_per_magnetic_atom": 0}, {"order": "spins opposed in none of the Gd–Gd pairs at 3.57 Å, 2/3 at 4.27 Å and none at 7.51 Å", "energy_meV_per_magnetic_atom": 0.1}]}, "ground_state": {"method": "r²SCAN+rVV10", "program": "dft", "energy_above_hull_meV_per_atom": 10}, "notes_on_the_results": {"notes": ["By their coarse meshes of k-points, the list's energies can be several meV off.", "The magnetic order is undecided, since the lowest states are too close to rank with confidence. One of them has a net moment of 7.0 μB per formula unit, and the values are for another. Spins are opposed in all of the Gd–Gd pairs at 3.57 Å and in 2/3 at 4.27 Å. The spins form (012) layers 1.1 to 2.0 Å apart, two up and two down.", "This is the lowest state found from 17 collinear starts. The list's distances and energies, per Gd, are from rougher runs with fewer k-points, on the structure relaxed from parallel spins. With the two compared states relaxed and with the full k-points, this state lies 3.0 meV per Gd below parallel spins. The list leaves out further states, from +0.1 up.", "r²SCAN+rVV10 can choose the wrong magnetic order in a metal."]}}